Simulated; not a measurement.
{"formula": "Gd6Co2Ga", "space_group": "Immm", "property": "Mössbauer parameters", "of": {"nucleus": "155Gd"}, "method": {"name": "r²SCAN", "program": "dft", "known_error": "In our tests its isomer shifts missed 17 measured ones by 0.02 mm/s on average, of a range of 0.7."}, "notes": ["The parameters are for atoms at rest. Velocities are for the γ ray of 86.5 keV. The coupling is eQVzz, for the ground level's tabulated quadrupole moment Q of +1270 mb (Stone, IAEA, INDC(NDS)-0833, 2021). A site's number counts its element's sites in the structure's order.", "The isomer shift is against a source in SmPd₃, from the density at the nucleus by a straight line that is fitted to the measured shifts of 17 sites. Thirteen of those sites are in closely related silicides, and none is in an oxide. In our tests on three metals, Vzz was 0.4 to 1.6 times the measured one.", "Spin–orbit coupling is left out, which can move the gradients at and beside Gd. In our tests it moved some heavy elements' by next to nothing, and Bi's in Bi₂Se₃ by over half.", "The gradients are those of the magnetic state, whose order, uneven filling of the orbitals or slight distortion can give a site a gradient or an asymmetry that the structure's symmetry forbids.", "The remaining notes are on the crystal's structure and ground state.", "r²SCAN puts the magnetic metals Cr, Fe and Co too low in energy beside many of their compounds, so one that has been made can seem unstable, most of all where that element is among its competing phases.", "r²SCAN can give a metal moments that are too large, or that the real one lacks, and can choose the wrong order."], "caution": "The crystal's structure or ground state is in some doubt; see the notes after the results.", "structure": {"cell": {"a": 9.217, "b": 9.654, "c": 10.278}, "sites": [["Gd", "8l", 0, 0.3071, 0.235], ["Gd", "8m", 0.1862, 0, 0.1694], ["Gd", "8n", 0.285, 0.3181, 0], ["Co", "4g", 0, 0.1625, 0], ["Co", "4i", 0, 0, 0.3935], ["Ga", "2b", 0, 0.5, 0.5], ["Ga", "2d", 0.5, 0, 0.5]], "relaxed_in": "r²SCAN", "starting_structure": "a calculated one from the Open Quantum Materials Database"}, "values": {"sites": {"Gd1": {"isomer_shift_mm_per_s": 0.16, "quadrupole_coupling_mm_per_s": 4.89, "Vzz_1e21_V_per_m2": 11.1, "asymmetry": 0.56, "Vzz_axis": "along a"}, "Gd2": {"isomer_shift_mm_per_s": 0.05, "quadrupole_coupling_mm_per_s": -1.66, "Vzz_1e21_V_per_m2": -3.78, "asymmetry": 0.8, "Vzz_axis": "at 19° to its shortest bond (to Co)"}, "Gd3": {"isomer_shift_mm_per_s": 0.15, "quadrupole_coupling_mm_per_s": -4.17, "Vzz_1e21_V_per_m2": -9.47, "asymmetry": 0.09, "Vzz_axis": "towards a neighbouring Co"}}, "mean_isomer_shift_mm_per_s": 0.12}, "ground_state": {"method": "r²SCAN", "program": "dft", "energy_above_hull_meV_per_atom": 9, "magnetic_order": "antiferromagnetic", "kind_of_order_is_decided_in_this_method": false}, "notes_on_the_results": {"notes": ["No hyperfine field is given, since in our tests at Eu and Gd its contact part was 3 to 8 times the whole measured field.", "The remaining notes are on the crystal's structure and ground state.", "The magnetic order is undecided, since the lowest states are too close to rank with confidence."]}, "run_times": {"this_property": ["r²SCAN single point with electric field gradients, 2 runs (36 atoms, spin-polarised): 4.5 min (54 k-points) and 13 min (120 k-points) on 16 vCPUs (AMD EPYC)."]}}